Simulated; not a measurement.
{"formula": "V6MoAl", "space_group": "Amm2", "property": "relaxed structure and formation energy", "method": {"name": "r²SCAN", "program": "dft", "known_error": "On alloys and other crystals with few anions or none in our tests, it missed measured formation enthalpies by 0.05 eV per atom and volumes by 1.5% on average. Its competing phases and elements may have used any of our builds. Put on one zero, their energies agreed within 0.13 meV per atom in nine of ten, but about one magnetic run in fifty ended in another state."}, "notes": ["A learned potential took the relaxation's first steps, and DFT finished it. No distortion of lower symmetry was looked for, except any that an order of spins or orbitals brings, so the crystal may be unstable against one.", "The hull is built from a list of measured and predicted phases of these elements, in the same method. Most of those were relaxed by a learned potential and then loosely by DFT, which in a few left the potential's cell as it was.", "In our tests the cohesive energies of 22 transition metals missed by 0.4 eV per atom on average, and a compound carries its elements' errors in proportion.", "The states at the Fermi level are averaged over about 0.1 eV.", "A label such as V1 counts that element's sites, in the structure's order.", "The formation energy is relative to bcc V, bcc Mo and fcc Al.", "Our list of phases has no other structure of this formula, so none was compared."], "values": {"formation_energy_eV_per_atom": -0.132, "energy_above_hull_meV_per_atom": 49, "cohesive_energy_eV_per_atom": 4.79, "band_gap_eV": 0.0, "states_at_fermi_level_per_eV_per_atom": 1.16, "unenhanced_sommerfeld_coefficient_mJ_per_K2_per_mol_of_atoms": 2.74, "density_g_per_cm3": 6.49, "volume_Å3_per_atom": 13.7, "magnetic_order": "none", "dimensions_of_bonding": 3, "is_polar": true, "nearest_neighbours_Å": {"V–V": 2.52, "V–Mo": 2.6, "V–Al": 2.61}, "neighbours": {"V1": "10 V (6 at 2.60, 2 at 2.66 and 2 at 3.03 Å), 2 Al at 2.95 Å and 2 Mo at 3.04 Å", "V2": "10 V (8 at 2.52 to 2.65 and 2 at 3.03 Å), 2 Al at 3.04 Å and 2 Mo at 3.08 Å", "V3": "10 V at 2.52 to 3.31 Å, 2 Mo at 2.62 and 2.64 Å and 2 Al at 2.68 Å", "V4": "10 V (4 at 2.60 to 2.65 and 6 at 3.00 to 3.04 Å), 2 Mo at 2.60 Å and 2 Al at 2.61 and 2.64 Å", "Mo": "12 V (8 at 2.60 to 2.64 and 4 at 3.04 to 3.08 Å) and 2 Al at 2.96 Å", "Al": "12 V at 2.61 to 3.04 Å and 2 Mo at 2.96 Å"}, "lowest_mixture_of_other_formulas": [{"formula": "V3Al", "space_group": "Fm-3m", "share_of_atoms": 0.5, "formation_energy_eV_per_atom": -0.278, "structure_is_from": "our own calculations"}, {"formula": "V3Mo2", "space_group": "R-3m", "share_of_atoms": 0.275, "formation_energy_eV_per_atom": -0.121, "structure_is_by_analogy": true}, {"formula": "V14Mo", "space_group": "P-1", "share_of_atoms": 0.225, "formation_energy_eV_per_atom": -0.04, "structure_is_from": "our own calculations"}], "energy_above_that_mixture_meV_per_atom": 49}, "structure": {"cell": {"a": 4.213, "b": 6.076, "c": 8.563}, "sites": [["V", "2a", 0, 0, 0], ["V", "2b", 0.5, 0, 0.2548], ["V", "4d", 0, 0.2279, 0.2573], ["V", "4e", 0.5, 0.2494, 0.0078], ["Mo", "2a", 0, 0, 0.517], ["Al", "2b", 0.5, 0, 0.7596]], "relaxed_in": "r²SCAN", "before_relaxation": {"source": "a calculated one from the Open Quantum Materials Database", "space_group": "Amm2", "cell": {"a": 4.218, "b": 6.09, "c": 8.551}, "sites": [["V", "2a", 0, 0, 0], ["V", "2b", 0.5, 0, 0.2546], ["V", "4d", 0, 0.228, 0.257], ["V", "4e", 0.5, 0.2483, 0.0076], ["Mo", "2a", 0, 0, 0.5167], ["Al", "2b", 0.5, 0, 0.7588]]}}, "notes_on_the_results": {"notes": ["The relaxed crystal is itself among the listed phases, one from OQMD.", "No lower state came from starting with parallel or opposed spins. The first, coarse run had moments, which died in the relaxation."]}, "run_times": {"relaxation_and_ground_state": ["The learned potential PET-OMat, first guess at the structure, which DFT may not use (8 atoms): 10 s on 4 vCPUs (AMD EPYC).", "r²SCAN single point, 17 runs (8 atoms): from 11 s (288 k-points, light settings) to 48 s (288 k-points, spin-polarised, light settings) on 4 vCPUs (AMD EPYC), summing to 8.6 min.", "r²SCAN single point, 3 runs (16 atoms, 144 k-points, spin-polarised, light settings): 17 to 28 s each on 16 vCPUs (AMD EPYC), summing to 69 s.", "r²SCAN relaxation, 3 runs (8 atoms): from 17 s (768 k-points, 5 steps) to 27 s (360 k-points, spin-polarised, 6 steps) on 16 vCPUs (AMD EPYC), summing to 71 s.", "r²SCAN single point with band energies (8 atoms, 420 k-points, bands at 346 k-points): 15 s on 16 vCPUs (AMD EPYC).", "Together these used 76 vCPU-minutes."]}}